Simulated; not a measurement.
{"formula": "MgRhIn4", "space_group": "I4/mcm", "property": "orbital make-up of the electronic states", "method": {"name": "r²SCAN, with Löwdin's projections of the states", "program": "our DFT code", "known_error": "In our tests on 61 crystals, our DFT code and VASP agreed within 0.05 eV on a centre and 1 point on a share nine times in ten, but another choice of orbitals often changes a share by 10 to 60% of itself, and typically moves a centre by 0.1 eV, or by 0.3 for an early metal's d and 0.7 for a metal's p."}, "notes": ["Our DFT code projects the states on free atoms' orbitals, made orthogonal by Löwdin's method, and our own script averages over energy, so counts and shares are approximate.", "A shell's centre is the mean energy of the middle 80% of its filled states, over all its element's atoms, and its marks are the means around their 10% and 90% points. Its count includes its share of the bonds, so a formally empty shell has one too.", "Energies are from the Fermi level, and states are counted down to −12 eV, or −17 for In 5s and In 5p. A shell may have gaps between its marks, so its centre is a mean and needn't be a level. Weight in a distant band can pull a mark far out, and the centre too.", "Densities of states are of both spins, and are converged to about 5%, except beside narrow peaks and in dips. Those at the Fermi level are averaged over about 0.1 eV, so beside a steep edge they take in its tail.", "The rest of the states lies in shells that aren't named, such as most elements' outer s, or in no orbital, as between the atoms. Most metals' empty p shells aren't projected on, so their neighbours' counts and shares take in part of that weight.", "These states are calculated without spin–orbit coupling, which would split In 5p."], "caution": "The crystal's structure or ground state is in some doubt; see the notes after the results.", "structure": {"cell": {"a": 6.907, "c": 10.89}, "sites": [["Mg", "4c", 0, 0, 0], ["Rh", "4a", 0, 0, 0.25], ["In", "16l", 0.1579, 0.6579, 0.1423]], "relaxed_in": "r²SCAN", "starting_structure": "a calculated one, made by putting other elements into a structure from the Materials Project or the Crystallography Open Database and relaxing it with the learned potential PET-OMat"}, "values": {"filled_shells": {"Rh 4d": {"electrons_per_atom": 8.5, "centre_eV": -2.36, "lower_mark_eV": -3.9, "upper_mark_eV": -1.1}, "In 5s": {"electrons_per_atom": 1.2, "centre_eV": -5.36, "lower_mark_eV": -8.6, "upper_mark_eV": -1.5}, "In 5p": {"electrons_per_atom": 2.1, "centre_eV": -3.19, "lower_mark_eV": -7.4, "upper_mark_eV": -0.5}}, "states_at_the_fermi_level_per_eV_per_atom": 0.43, "mean_states_per_eV_per_atom_in_ranges_from_the_fermi_level": {"−1.5 to 0 eV": 0.51, "−0.3 to 0 eV": 0.45, "0 to 0.3 eV": 0.46, "0 to 1.5 eV": 0.29}, "shares_at_the_fermi_level_percent": {"In 5p": 61, "Rh 4d": 16, "In 5s": 15, "the rest": 8}, "states_at_the_fermi_level_per_eV_per_atom_of_its_element": {"Rh 4d": 0.4, "In 5s": 0.095, "In 5p": 0.39}}, "ground_state": {"method": "r²SCAN", "program": "our DFT code", "energy_above_hull_meV_per_atom": 10, "magnetic_order": "none"}, "notes_on_the_results": {"notes": ["Within 1.5 eV of the Fermi level the density of states, per eV and atom and averaged over about 0.1 eV, is highest (0.74) at −1.15 eV. Within 1.5 eV of the Fermi level it is lowest (0.13) at +1.15 eV.", "The remaining notes are on the crystal's structure and ground state.", "Learned potentials relaxed some other structures of this formula and put them higher, and DFT didn't calculate them, so one may still be lower."]}, "run_times": {"this_property": ["Our DFT code, r²SCAN single point with density of states (12 atoms, 7×7×7 k-mesh, 12×12×12 k-mesh for the density of states): 22 s on 16 vCPUs (AMD EPYC)."]}}